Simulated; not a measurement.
{"material": "Zr₂Pd on AlN(000-1)", "family": "contacts to nitride semiconductors", "design": {"semiconductor": "AlN", "face": "(000-1)", "contact": "Zr2Pd"}, "name": "Zr₂Pd on AlN(000-1)", "semiconductor": "AlN", "semiconductor_face": "(000-1)", "contact": "Zr2Pd", "contact_structure": "relaxed from COD 1522408", "contact_space_group": "I4/mmm", "spin": "none, so any magnetic order is left out", "terminating_element": null, "segregated_element": null, "method": "Periodic cells of alternating semiconductor and contact, each with two interfaces and its own orientation of the contact, which takes the strain. The learned potential PET-MAD chose each cell's endings and arrangement. Our DFT code then relaxed all but the semiconductor's middle in r²SCAN (PAW, 480 eV). A barrier joins r²SCAN's Fermi level to the bulk's HSE06 band edges through the electrostatic potential in that middle, with spin–orbit coupling in the valence edge. It is the named face's, and the interface energy is the mean of that face's and the opposite one's. The interface energy is against the bulk semiconductor and the strained contact, whose strain energy is the learned potential's, at the chemical potentials given, which are in the middle of any range that is left free, and against the pure element for any added atoms. That with no reservoir has each cell at the potentials that favour it least, of those that the two crystals allow. A relaxation has settled once its forces are under 0.12 eV/Å and the next step promises under 0.03 eV, or once they are under 0.35 eV/Å and two steps have gained under 0.03 eV.", "check_against_measurements": {"summary": "This method failed its comparison with measurements on such contacts. Against published electron barriers of 13 contacts on GaN and AlN, it was 1.16 eV off (root mean square), though studies of n-type and p-type layers differ by more than that among themselves. Within one study, the difference between two contacts was 1.00 eV off, which is worse than the 0.42 eV of predicting none. AlGaN₂, BN, most compounds and interface energies are unchecked. That comparison came before the search was made to favour stoichiometric faces, and a rerun of most of its cases was still worse than predicting none. The calculated gaps of GaN and AlN are 3.15 and 5.61 eV, against a measured 3.43 (Liu et al., MRS Proceedings) and 6.02 (Physical Review B 82, 075208, 2010). So these values are this method's, and aren't known to be a real contact's.", "properties": {}}, "notes": ["with one cell, the barrier is that of the arrangement found, and another search could give a different one", "on this polar face the barrier is rough, as the potential's slope in the semiconductor's middle is followed in a straight line to the face", "every interface is clean and at 0 K; the search lets the outer 3 to 4 Å of each crystal mix, which for a reactive metal can take up most or all of the contact, as that may be only 11 Å thick", "the search is short and can miss the lowest arrangement, and the barriers have no image lowering or band bending", "the k-mesh is shifted to leave out the zone's centre, so states at a band's very edge aren't sampled; a negative barrier means that the Fermi level lies in the band, and its size is rough", "VASP supplied the band edges' small steps from the k-mesh to the true extrema, and the spin–orbit shift", "in choosing the cells, any more or less N than a stoichiometric face has was priced at whichever end of the semiconductor's range of chemical potentials favours it least", "the search could add or remove outer atoms, so the element that meets the contact needn't be the one that usually ends this face"], "electron_barrier_eV": 0.65, "hole_barrier_eV": 4.96, "hse06_band_gap_eV": 5.61, "interface_energy_J_per_m2": 1.59, "interface_energy_with_no_reservoir_J_per_m2": 1.59, "values_are": "means over the cells", "cells_without_a_result": 0, "barrier_standard_error_eV": 0.27, "barrier_standard_error_is": "from the 0.27 eV by which such a contact's cells usually scatter", "chemical_potentials_against_the_elements_eV": {"Al": -1.63, "N": -1.63, "Zr": -0.38, "Pd": -0.75}, "cells": [{"contact_face": "(101)", "contact_strains_percent": [-4.9, -6.8], "area_angstrom2": 66.8, "formula": "Al72N72Pd16Zr32", "electron_barrier_eV": 0.65, "hole_barrier_eV": 4.96, "interface_energy_J_per_m2": 1.59, "rough_electron_barrier_at_the_opposite_face_eV": 3.04, "k_mesh": [4, 4, 1], "largest_force_eV_per_angstrom": 0.034, "relaxation_settled": true, "thickest_mixed_layer_angstrom": 0.0, "contact_atoms": 48, "contact_atoms_over_3.6_angstrom_from_the_semiconductors": 32, "structure_from_the_learned_potential": {"lattice_angstrom": [[6.212, 0.0, 0.0], [0.0, 10.759, 0.0], [-0.746, -2.652, 36.407]], "species": ["Zr", "Zr", "Zr", "Zr", "Zr", "Zr", "Zr", "Zr", "Pd", "Pd", "Pd", "Pd", "Al", "Al", "Al", "Al", "Al", "Al", "Al", "Al", "N", "N", "N", "N", "N", "N", "N", "N", "Al", "Al", "Al", "Al", "Al", "Al", "Al", "Al", "N", "N", "N", "N", "N", "N", "N", "N", "Al", "Al", "Al", "Al", "Al", "Al", "Al", "Al", "N", "N", "N", "N", "N", "N", "N", "N", "Al", "Al", "Al", "Al", "Al", "Al", "Al", "Al", "N", "N", "N", "N", "N", "N", "N", "N", "Al", "Al", "Al", "Al", "Al", "Al", "Al", "Al", "N", "N", "N", "N", "N", "N", "N", "N", "Al", "Al", "Al", "Al", "Al", "Al", "Al", "Al", "N", "N", "N", "N", "N", "N", "N", "N", "Al", "Al", "Al", "Al", "Al", "Al", "Al", "Al", "N", "N", "N", "N", "N", "N", "N", "N", "Al", "Al", "Al", "Al", "Al", "Al", "Al", "Al", "N", "N", "N", "N", "N", "N", "N", "N", "Al", "Al", "Al", "Al", "Al", "Al", "Al", "Al", "N", "N", "N", "N", "N", "N", "N", "N", "Zr", "Zr", "Zr", "Zr", "Zr", "Zr", "Zr", "Zr", "Pd", "Pd", "Pd", "Pd", "Zr", "Zr", "Zr", "Zr", "Zr", "Zr", "Zr", "Zr", "Pd", "Pd", "Pd", "Pd", "Zr", "Zr", "Zr", "Zr", "Zr", "Zr", "Zr", "Zr", "Pd", "Pd", "Pd", "Pd"], "cartesian_positions_angstrom": [[6.224, 10.115, -14.595], [3.118, 10.115, -14.595], [4.664, 4.673, -14.446], [1.558, 4.673, -14.446], [6.222, 6.964, -13.16], [3.116, 6.964, -13.16], [1.565, 1.426, -13.021], [4.671, 1.426, -13.021], [1.565, 9.258, -12.48], [4.67, 9.258, -12.48], [3.118, 3.84, -12.305], [6.224, 3.84, -12.305], [6.215, 10.674, -10.436], [3.109, 10.674, -10.436], [1.553, 2.759, -10.233], [4.659, 2.759, -10.233], [3.106, 5.366, -10.22], [6.212, 5.366, -10.22], [1.557, 8.054, -10.236], [4.662, 8.054, -10.236], [1.556, 0.901, -9.843], [4.662, 0.902, -9.843], [1.553, 6.263, -9.648], [4.659, 6.263, -9.648], [3.109, 8.951, -9.635], [6.215, 8.951, -9.636], [6.211, 3.59, -9.576], [3.105, 3.59, -9.576], [1.553, 0.892, -7.825], [4.659, 0.892, -7.825], [3.107, 8.967, -7.735], [6.213, 8.967, -7.735], [1.553, 6.281, -7.716], [4.659, 6.281, -7.716], [3.106, 3.584, -7.678], [-0.0, 3.584, -7.678], [6.212, 0.016, -7.226], [3.106, 0.015, -7.226], [1.553, 2.665, -7.178], [4.659, 2.665, -7.178], [1.554, 8.072, -7.164], [4.66, 8.072, -7.164], [3.106, 5.384, -7.153], [6.212, 5.385, -7.153], [0.001, 5.384, -5.244], [1.554, 8.074, -5.256], [0.001, 0.007, -5.287], [1.554, 2.674, -5.26], [3.107, 5.384, -5.244], [4.66, 8.074, -5.256], [3.107, 10.766, -5.287], [4.66, 2.674, -5.26], [4.659, 6.279, -4.679], [6.212, 8.975, -4.693], [4.659, 0.888, -4.691], [6.212, 3.581, -4.693], [1.553, 6.279, -4.679], [3.106, 8.975, -4.693], [1.553, 0.888, -4.691], [3.106, 3.581, -4.693], [4.659, 6.276, -2.781], [6.212, 8.966, -2.781], [4.659, 0.897, -2.781], [6.212, 3.586, -2.781], [1.553, 6.276, -2.781], [3.106, 8.966, -2.781], [1.553, 0.897, -2.781], [3.106, 3.586, -2.781], [0.0, 5.38, -2.193], [1.553, 8.069, -2.193], [0.0, 0.0, -2.193], [1.553, 2.69, -2.193], [3.106, 5.38, -2.193], [4.659, 8.069, -2.193], [3.106, 10.759, -2.193], [4.659, 2.69, -2.193], [0.0, 5.38, -0.294], [1.553, 8.069, -0.294], [0.0, 0.0, -0.294], [1.553, 2.69, -0.294], [3.106, 5.38, -0.294], [4.659, 8.069, -0.294], [3.106, 10.759, -0.294], [4.659, 2.69, -0.294], [4.659, 6.276, 0.294], [6.212, 8.966, 0.294], [4.659, 0.897, 0.294], [6.212, 3.586, 0.294], [1.553, 6.276, 0.294], [3.106, 8.966, 0.294], [1.553, 0.897, 0.294], [3.106, 3.586, 0.294], [4.659, 6.276, 2.193], [6.212, 8.966, 2.193], [4.659, 0.897, 2.193], [6.212, 3.586, 2.193], [1.553, 6.276, 2.193], [3.106, 8.966, 2.193], [1.553, 0.897, 2.193], [3.106, 3.586, 2.193], [0.0, 5.38, 2.781], [1.553, 8.069, 2.781], [0.0, 0.0, 2.781], [1.553, 2.69, 2.781], [3.106, 5.38, 2.781], [4.659, 8.069, 2.781], [3.106, 10.759, 2.781], [4.659, 2.69, 2.781], [0.002, 5.379, 4.662], [1.554, 8.07, 4.662], [-0.001, 0.0, 4.662], [1.553, 2.69, 4.662], [3.108, 5.379, 4.662], [4.66, 8.07, 4.662], [3.105, 10.759, 4.662], [4.659, 2.69, 4.662], [4.66, 6.276, 5.292], [6.212, 8.966, 5.293], [4.657, 0.897, 5.292], [6.211, 3.586, 5.294], [1.554, 6.276, 5.292], [3.106, 8.966, 5.293], [1.551, 0.897, 5.292], [3.105, 3.586, 5.294], [4.653, 0.899, 7.157], [4.662, 6.277, 7.157], [1.556, 6.277, 7.157], [1.547, 0.899, 7.157], [6.211, 8.965, 7.16], [3.105, 8.965, 7.16], [3.104, 3.585, 7.162], [6.21, 3.586, 7.162], [3.111, 5.38, 7.802], [0.005, 5.38, 7.802], [6.205, 0.001, 7.801], [3.099, 0.001, 7.8], [1.551, 2.689, 7.807], [4.657, 2.689, 7.807], [1.553, 8.068, 7.804], [4.659, 8.068, 7.804], [3.118, 5.386, 9.653], [0.012, 5.386, 9.653], [3.092, 0.008, 9.652], [6.198, 0.008, 9.652], [1.543, 2.687, 9.665], [1.563, 8.066, 9.661], [4.669, 8.066, 9.661], [4.649, 2.687, 9.665], [3.102, 3.588, 10.35], [3.107, 8.968, 10.345], [-0.004, 3.588, 10.35], [6.213, 8.968, 10.345], [1.529, 0.897, 10.352], [4.68, 6.275, 10.351], [4.635, 0.897, 10.352], [1.574, 6.275, 10.351], [4.677, 4.488, 12.073], [1.571, 4.488, 12.073], [1.524, 9.869, 12.063], [4.63, 9.869, 12.063], [3.011, 1.761, 12.18], [0.09, 7.142, 12.169], [6.117, 1.761, 12.18], [3.196, 7.142, 12.169], [3.828, 3.219, 14.36], [0.722, 3.219, 14.36], [2.46, 8.629, 14.323], [5.566, 8.629, 14.323], [3.932, 0.181, 14.948], [5.474, 5.534, 14.954], [0.826, 0.181, 14.948], [2.368, 5.534, 14.954], [3.949, 7.728, 16.42], [5.45, 2.324, 16.487], [0.844, 7.728, 16.42], [2.344, 2.324, 16.487], [3.92, 4.518, 17.183], [5.48, 9.916, 17.176], [0.814, 4.518, 17.183], [2.374, 9.916, 17.176], [3.903, 0.943, 18.764], [5.492, 6.341, 18.667], [0.797, 0.943, 18.764], [2.386, 6.341, 18.667], [3.935, 8.807, 19.563], [5.461, 3.386, 19.638], [0.829, 8.807, 19.563], [2.355, 3.386, 19.638], [3.92, 5.283, 21.053], [5.474, -0.151, 21.181], [0.814, 5.283, 21.053], [2.368, -0.151, 21.181]]}, "structure_relaxed_in_r2scan": {"lattice_angstrom": [[6.212, 0.0, 0.0], [0.0, 10.759, 0.0], [-0.73, -2.924, 36.59]], "species": ["Zr", "Zr", "Zr", "Zr", "Zr", "Zr", "Zr", "Zr", "Pd", "Pd", "Pd", "Pd", "Al", "Al", "Al", "Al", "Al", "Al", "Al", "Al", "N", "N", "N", "N", "N", "N", "N", "N", "Al", "Al", "Al", "Al", "Al", "Al", "Al", "Al", "N", "N", "N", "N", "N", "N", "N", "N", "Al", "Al", "Al", "Al", "Al", "Al", "Al", "Al", "N", "N", "N", "N", "N", "N", "N", "N", "Al", "Al", "Al", "Al", "Al", "Al", "Al", "Al", "N", "N", "N", "N", "N", "N", "N", "N", "Al", "Al", "Al", "Al", "Al", "Al", "Al", "Al", "N", "N", "N", "N", "N", "N", "N", "N", "Al", "Al", "Al", "Al", "Al", "Al", "Al", "Al", "N", "N", "N", "N", "N", "N", "N", "N", "Al", "Al", "Al", "Al", "Al", "Al", "Al", "Al", "N", "N", "N", "N", "N", "N", "N", "N", "Al", "Al", "Al", "Al", "Al", "Al", "Al", "Al", "N", "N", "N", "N", "N", "N", "N", "N", "Al", "Al", "Al", "Al", "Al", "Al", "Al", "Al", "N", "N", "N", "N", "N", "N", "N", "N", "Zr", "Zr", "Zr", "Zr", "Zr", "Zr", "Zr", "Zr", "Pd", "Pd", "Pd", "Pd", "Zr", "Zr", "Zr", "Zr", "Zr", "Zr", "Zr", "Zr", "Pd", "Pd", "Pd", "Pd", "Zr", "Zr", "Zr", "Zr", "Zr", "Zr", "Zr", "Zr", "Pd", "Pd", "Pd", "Pd"], "cartesian_positions_angstrom": [[6.233, 10.126, -14.754], [3.127, 10.126, -14.754], [4.666, 4.65, -14.649], [1.56, 4.65, -14.649], [6.223, 6.877, -13.141], [3.117, 6.877, -13.141], [1.561, 1.348, -13.03], [4.667, 1.348, -13.03], [1.57, 9.236, -12.574], [4.676, 9.236, -12.574], [3.105, 3.944, -12.453], [6.211, 3.944, -12.453], [6.211, 10.669, -10.413], [3.105, 10.669, -10.413], [1.553, 2.732, -10.31], [4.659, 2.732, -10.31], [3.105, 5.336, -10.265], [6.211, 5.336, -10.265], [1.555, 8.085, -10.279], [4.661, 8.085, -10.279], [1.553, 0.886, -9.794], [4.658, 0.886, -9.794], [1.552, 6.269, -9.68], [4.658, 6.27, -9.68], [3.108, 8.949, -9.615], [6.214, 8.949, -9.615], [6.212, 3.571, -9.6], [3.106, 3.571, -9.599], [1.553, 0.894, -7.844], [4.659, 0.894, -7.845], [3.106, 8.966, -7.752], [6.212, 8.966, -7.752], [1.552, 6.281, -7.768], [4.659, 6.28, -7.768], [3.106, 3.58, -7.733], [-0.0, 3.58, -7.733], [6.212, 0.014, -7.2], [3.106, 0.015, -7.2], [1.553, 2.67, -7.167], [4.659, 2.669, -7.167], [1.554, 8.066, -7.151], [4.659, 8.066, -7.151], [3.106, 5.383, -7.16], [6.212, 5.383, -7.16], [0.0, 5.382, -5.27], [1.553, 8.07, -5.268], [0.0, 0.008, -5.296], [1.553, 2.678, -5.278], [3.106, 5.382, -5.27], [4.659, 8.07, -5.268], [3.106, 10.768, -5.296], [4.659, 2.678, -5.278], [4.659, 6.276, -4.666], [6.212, 8.974, -4.675], [4.659, 0.892, -4.672], [6.212, 3.584, -4.676], [1.553, 6.277, -4.666], [3.106, 8.974, -4.675], [1.553, 0.893, -4.672], [3.106, 3.584, -4.676], [4.659, 6.276, -2.781], [6.212, 8.966, -2.781], [4.659, 0.897, -2.781], [6.212, 3.586, -2.781], [1.553, 6.276, -2.781], [3.106, 8.966, -2.781], [1.553, 0.897, -2.781], [3.106, 3.586, -2.781], [0.0, 5.38, -2.193], [1.553, 8.069, -2.193], [0.0, 0.0, -2.193], [1.553, 2.69, -2.193], [3.106, 5.38, -2.193], [4.659, 8.069, -2.193], [3.106, 10.759, -2.193], [4.659, 2.69, -2.193], [0.0, 5.38, -0.294], [1.553, 8.069, -0.294], [0.0, 0.0, -0.294], [1.553, 2.69, -0.294], [3.106, 5.38, -0.294], [4.659, 8.069, -0.294], [3.106, 10.759, -0.294], [4.659, 2.69, -0.294], [4.659, 6.276, 0.294], [6.212, 8.966, 0.294], [4.659, 0.897, 0.294], [6.212, 3.586, 0.294], [1.553, 6.276, 0.294], [3.106, 8.966, 0.294], [1.553, 0.897, 0.294], [3.106, 3.586, 0.294], [4.659, 6.276, 2.193], [6.212, 8.966, 2.193], [4.659, 0.897, 2.193], [6.212, 3.586, 2.193], [1.553, 6.276, 2.193], [3.106, 8.966, 2.193], [1.553, 0.897, 2.193], [3.106, 3.586, 2.193], [0.0, 5.38, 2.781], [1.553, 8.069, 2.781], [0.0, 0.0, 2.781], [1.553, 2.69, 2.781], [3.106, 5.38, 2.781], [4.659, 8.069, 2.781], [3.106, 10.759, 2.781], [4.659, 2.69, 2.781], [0.001, 5.381, 4.674], [1.553, 8.071, 4.673], [-0.001, 0.001, 4.674], [1.552, 2.692, 4.673], [3.107, 5.381, 4.674], [4.659, 8.071, 4.673], [3.105, 10.761, 4.674], [4.658, 2.691, 4.673], [4.66, 6.279, 5.28], [6.212, 8.968, 5.28], [4.657, 0.899, 5.279], [6.211, 3.589, 5.279], [1.554, 6.279, 5.28], [3.106, 8.968, 5.28], [1.551, 0.899, 5.279], [3.105, 3.589, 5.279], [4.654, 0.9, 7.171], [4.663, 6.28, 7.171], [1.557, 6.28, 7.171], [1.548, 0.9, 7.171], [6.212, 8.969, 7.172], [3.106, 8.969, 7.172], [3.105, 3.588, 7.171], [6.211, 3.588, 7.171], [3.111, 5.382, 7.77], [0.005, 5.382, 7.77], [6.206, 0.002, 7.771], [3.1, 0.002, 7.771], [1.551, 2.692, 7.772], [4.657, 2.692, 7.772], [1.554, 8.072, 7.772], [4.66, 8.072, 7.772], [3.119, 5.385, 9.655], [0.013, 5.385, 9.655], [3.092, 0.007, 9.657], [6.198, 0.007, 9.657], [1.544, 2.693, 9.659], [1.56, 8.074, 9.659], [4.666, 8.074, 9.659], [4.65, 2.693, 9.659], [3.103, 3.587, 10.289], [3.108, 8.968, 10.291], [-0.003, 3.587, 10.289], [6.214, 8.968, 10.291], [1.533, 0.902, 10.291], [4.678, 6.28, 10.288], [4.639, 0.902, 10.291], [1.572, 6.28, 10.288], [4.684, 4.517, 12.047], [1.578, 4.517, 12.047], [1.527, 9.902, 12.048], [4.633, 9.902, 12.048], [3.037, 1.802, 12.088], [0.068, 7.176, 12.082], [6.143, 1.802, 12.088], [3.174, 7.176, 12.082], [3.716, 3.262, 14.369], [0.61, 3.262, 14.369], [2.54, 8.673, 14.347], [5.646, 8.673, 14.347], [3.993, 0.336, 14.896], [5.388, 5.692, 14.874], [0.887, 0.336, 14.896], [2.282, 5.692, 14.874], [3.924, 7.819, 16.602], [5.458, 2.453, 16.667], [0.818, 7.819, 16.602], [2.352, 2.453, 16.667], [3.875, 4.696, 17.027], [5.51, 10.072, 17.034], [0.769, 4.696, 17.027], [2.404, 10.072, 17.034], [3.906, 0.784, 18.833], [5.483, 6.172, 18.793], [0.8, 0.784, 18.833], [2.377, 6.172, 18.793], [3.98, 8.705, 19.594], [5.468, 3.287, 19.687], [0.874, 8.705, 19.594], [2.362, 3.287, 19.687], [3.932, 4.976, 21.286], [5.504, -0.444, 21.337], [0.827, 4.976, 21.286], [2.398, -0.444, 21.337]]}}], "run_times": ["structure search with the learned potential PET-MAD (192 atoms): 504 s on 16 vCPUs (Intel Xeon).", "r²SCAN relaxation in our DFT code (192 atoms): 261 s on 16 vCPUs (AMD EPYC).", "r²SCAN single point in our DFT code (192 atoms): 1,172 s on 16 vCPUs (AMD EPYC)."]}